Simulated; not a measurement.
{"formula": "Ca4FeN4", "space_group": "Ibca", "property": "band gap and magnetic moments under pressure", "method": {"name": "r²SCAN, from cells of slightly less and more volume with the shape and atoms relaxed, at 0 K", "program": "dft", "known_error": "In our tests of r²SCAN on nine mostly stiff crystals without moments, the gap's dE/d ln V was on average 1.0 eV from the measured one and its dE/dP 7 meV per GPa, though a soft crystal's error per GPa can be many times that, and those tests say nothing of a magnet's slopes."}, "notes": ["The remaining notes are on the crystal's structure and ground state.", "r²SCAN can choose the wrong magnetic order, or give one to a crystal that really has none."], "caution": "Some of these results are doubtful; see the notes after them.", "structure": {"cell": {"a": 6.826, "b": 6.938, "c": 22.241}, "sites": [["Ca", "8d", 0.25, 0.0021, 0], ["Ca", "8e", 0, 0.25, 0.1107], ["Ca", "16f", 0.1711, 0.1022, 0.3067], ["Fe", "8e", 0, 0.25, 0.4217], ["N", "8e", 0, 0.25, 0.2205], ["N", "8e", 0, 0.25, 0.4992], ["N", "16f", 0.1501, 0.1, 0.8826]], "relaxed_in": "r²SCAN", "starting_structure": "a calculated one from the Open Quantum Materials Database"}, "values": {"gap_slope_with_pressure_meV_per_GPa": -8.2, "gap_slope_with_log_volume_eV": 0.79, "least_direct_gap_slope_with_log_volume_eV": 1.42, "log_moment_slope_with_log_volume": 0.2, "hydrostatic_bulk_modulus_GPa": 96.4}, "ground_state": {"method": "r²SCAN", "program": "dft", "energy_above_hull_meV_per_atom": 0, "band_gap_eV": 1.09, "magnetic_order": "antiferromagnetic"}, "notes_on_the_results": {"notes": ["With 2% less and more volume (steps of 0.02 in ln V), and the shape and atoms relaxed, in the same magnetic order, the pressure changes by +2.01 and −1.84 GPa, which is a bulk modulus of 96.4 GPa. Each 1% of volume changes a by 0.36%, b by 0.37% and c by 0.27%.", "The r²SCAN gap changes by −15 meV when squeezed and by +17 meV when stretched, so dE/d ln V is 0.79 eV and dE/dP is −8.2 meV per GPa.", "The least direct gap changes by −28 meV when squeezed and by +29 meV when stretched, so its dE/d ln V is 1.42 eV and its dE/dP is −14.8 meV per GPa.", "The integral of the spin density's size, which is 0.27 μB per atom, changes by −0.41% when squeezed and by +0.40% when stretched, so d ln m/d ln V is 0.20.", "Its elastic constants didn't settle whether the structure is mechanically stable, and these results are for it with its symmetry kept.", "A slope of under 1 eV in the volume is within the method's error, so even its sign is unsure.", "The remaining notes are on the crystal's structure and ground state.", "Without a U, the gap in r²SCAN of a compound with moments on an open d shell can be several times too narrow."]}, "run_times": {"this_property": ["r²SCAN relaxation in a fixed cell, 6 runs (36 atoms, 72 k-points, spin-polarised): from 62 s (2 steps) to 2.6 min (5 steps) on 16 vCPUs (AMD EPYC), summing to 10 min.", "r²SCAN single point with band energies, 3 runs (36 atoms, 72 k-points, bands at 37 k-points, spin-polarised): 56 to 69 s each on 16 vCPUs (AMD EPYC), summing to 3.0 min.", "Together these used 3.5 vCPU-hours."]}}